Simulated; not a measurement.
{"formula": "KTiO(AsO4)", "space_group": "Pna2_1", "property": "relaxed structure and ground state", "method": {"name": "PBEsol", "program": "dft", "in_general": "The crystal is relaxed with density functional theory in a plane-wave PAW code, using PBEsol, a GGA functional, with spin. DFT starts from a learned potential's guess (PET-MAD or PET-OMat) where that lies near the starting structure, and from the starting structure too where the guess goes far. A few collinear magnetic orders are tried wherever a moment survives, and the relaxation keeps the starting symmetry unless such an order lowers it. All this is at 0 K, for perfectly ordered crystals, without zero-point energy, spin–orbit coupling, a Hubbard U or long-range dispersion forces."}, "structure": {"cell": {"a": 13.142, "b": 6.58, "c": 10.776}, "sites": [["K", "4a", 0.1093, 0.2032, 0], ["K", "4a", 0.1269, 0.7785, 0.2564], ["Ti", "4a", 0.1271, 0.5077, 0.5576], ["Ti", "4a", 0.245, 0.7667, 0.81], ["As", "4a", 0.0026, 0.3326, 0.3021], ["As", "4a", 0.1806, 0.0102, 0.5514], ["O", "4a", 0.0053, 0.5351, 0.6666], ["O", "4a", 0.0133, 0.5042, 0.4167], ["O", "4a", 0.099, 0.8249, 0.8258], ["O", "4a", 0.1071, 0.1818, 0.2836], ["O", "4a", 0.1049, 0.2115, 0.581], ["O", "4a", 0.1065, 0.8081, 0.5153], ["O", "4a", 0.2169, 0.5653, 0.6744], ["O", "4a", 0.2192, 0.4551, 0.425], ["O", "4a", 0.2382, 0.54, 0.9287], ["O", "4a", 0.2414, 0.4701, 0.1747]], "relaxed_in": "PBEsol", "starting_structure": "a measured one from the Crystallography Open Database", "before_relaxation": {"space_group": "Pna2_1", "cell": {"a": 13.13, "b": 6.581, "c": 10.781}, "sites": [["K", "4a", 0.1075, 0.1977, 0], ["K", "4a", 0.1227, 0.7802, 0.2568], ["Ti", "4a", 0.1256, 0.5058, 0.5689], ["Ti", "4a", 0.2472, 0.7678, 0.819], ["As", "4a", 0.0019, 0.3304, 0.3113], ["As", "4a", 0.1814, 0.0065, 0.5592], ["O", "4a", 0.0066, 0.5341, 0.6784], ["O", "4a", 0.0129, 0.4948, 0.4274], ["O", "4a", 0.0988, 0.8262, 0.8311], ["O", "4a", 0.1061, 0.1822, 0.2926], ["O", "4a", 0.1057, 0.2065, 0.5872], ["O", "4a", 0.1081, 0.8057, 0.5229], ["O", "4a", 0.2177, 0.5555, 0.6813], ["O", "4a", 0.2206, 0.4569, 0.4313], ["O", "4a", 0.238, 0.5414, 0.9376], ["O", "4a", 0.2404, 0.4648, 0.18]]}}, "values": {"volume_Å3_per_atom": 14.56, "density_g_per_cm3": 3.45, "formation_energy_eV_per_atom": -2.206, "band_gap_eV": 3.21, "least_direct_gap_eV": 3.21, "magnetic_order": "none"}, "measured": ["Measured at an unlisted temperature: a = 13.130 Å, b = 6.581 Å and c = 10.781 Å (Mayo et al., Acta Crystallographica B, 1994; COD 2101228). The relaxed volume is the same. In the measured cell, the relaxed fractional coordinates put every atom within 0.10 Å of its measured place."], "notes_on_the_results": {"notes": ["Relaxed KTiO(AsO₄): space group Pna2_1, 64 atoms in the primitive cell, 14.56 Å³ per atom, 3.45 g/cm³", "Neighbours: K1 has 9 O at 2.67 to 3.12 Å. K2 has 9 O (8 at 2.68 to 3.09 and 1 at 3.59 Å) [3 more O at 3.95 to 4.02 Å]. Ti1 and Ti2 have 6 O at 1.77 to 2.13 Å [TiO₆ octahedron, uneven bonds, angles 76 to 103°]. As1 and As2 have 4 O at 1.68 to 1.71 Å [AsO₄ tetrahedron, angles 104 to 115°]. O1, O2, O6 and O9 have 1 As at 1.68 to 1.71 Å, 1 Ti at 1.97 to 2.13 Å (As–O–Ti 124 to 129°) and 2 K at 2.67 to 3.09 Å. O3 has 1 As at 1.71 Å, 1 Ti at 1.96 Å (As–O–Ti 129°) and 1 K at 3.12 Å. O4 and O10 have 1 As at 1.70 to 1.71 Å, 1 Ti at 1.99 to 2.04 Å (As–O–Ti 126 to 129°) and 2 K (1 at 2.68 and 1 at 3.06 to 3.11 Å). O5 has 1 As at 1.69 Å, 1 Ti at 1.99 Å (As–O–Ti 131°) and 1 K at 3.59 Å. O7 has 2 Ti at 1.77 and 2.01 Å (142° apart) and 2 K at 2.93 and 3.09 Å. O8 has 2 Ti at 1.81 and 1.91 Å (143° apart) and 2 K at 2.90 and 3.05 Å. The shortest K–As distance is 3.39 Å, Ti–Ti 3.53 Å, K–Ti 3.67 Å and K–K 3.94 Å.", "Formation energy: −2.206 eV per atom, from bcc K (space group Im-3m), ω-Ti (space group P6/mmm; PBEsol puts this form 14 meV per atom lower than hcp Ti), grey As (space group R-3m) and O₂ molecules.", "Magnetism: no moments survive from a start with parallel spins.", "Band gap (PBEsol): 3.21 eV, direct, at Γ."]}, "run_times": {"this_calculation": ["The learned potential PET-MAD, first guess at the structure, which DFT may not use (64 atoms): 21 s on 4 vCPUs (AMD EPYC).", "PBEsol single point, 2 runs (64 atoms): 67 s (54 k-points) and 2.0 min (12 k-points, spin-polarised) on 16 vCPUs (Intel Xeon).", "PBEsol relaxation (64 atoms, 12 k-points, 6 steps): 36 s on 16 vCPUs (AMD EPYC).", "PBEsol single point with band energies, 2 runs (64 atoms, 12 k-points): 22 s (bands at 15 k-points) and 2.7 min (bands at 39 k-points) on 16 vCPUs.", "Together these used 1.8 vCPU-hours."]}}